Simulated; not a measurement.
{"film": "amorphous InGaZnO₄ of low density (5.53 g/cm³)", "defect": "two H in an oxygen vacancy", "method": "Plane-wave PAW DFT in VASP 6.6.1, with the potentials In_d, Ga_d_GW, Zn, O and H, at 450 eV, in a periodic amorphous cell of about 72 metal atoms, made self-consistent at the one k-point (¼, ¼, ¼). Each run begins with a rough one in PBEsol, which in a charged cell gives a BRMIX warning, as it starts from neutral atoms. Every run is a single point at a structure that r²SCAN relaxed in our DFT code, in a cell that a learned potential had quenched. A defect's structure is a minimum from a search about one site. It needn't be the lowest there, nor its charge the stable one. The cell has one defect for about 100 O, and a uniform background cancels any charge. Its O are matched to the perfect film's by the least movement, which also names any vacant site, and a distance from the defect is from the nearest of that site and its H. r²SCAN and LAK are meta-GGAs, and HSE06 is a screened hybrid. A shift is a core electron's binding energy, as XPS sees it, less its element's mean in the perfect cell. An initial-state shift has no hole, and is that of the depth of r²SCAN's 1s level, for the metals too. A shift with the hole comes from the cost in total energy of taking an electron from one atom's O 1s, In 3d, Ga 2p or Zn 2p shell and out of the cell, while the valence electrons relax, without spin, and the atoms and the other core electrons are held. That cost less the 1s level's depth is set against its mean over eight O, or two atoms of that metal, drawn at random from the perfect cell, and the difference is added to the initial-state shift. A defect's cell is aligned with the perfect one on the levels of the half of the atoms that lie furthest from the defect. The atoms described are any hydroxyl's O, the nearest metal to any H on metal and, where electrons are trapped, the nearby metal or pair of metals whose spheres gain most s electrons in r²SCAN. Beside an H, those must also match the metals that hold the electrons in our DFT code. If that leaves no O or no metal, the most changed one is added, which is that within 4 Å whose 1s level the defect moves most, up or down. In, Ga and Zn count as bonded to O within 2.65, 2.35 and 2.5 Å, and to H within 2.45, 2.2 and 2.25, and H to O within 1.3.", "film's_making": "The film is modelled by 8 cubic, periodic and stoichiometric cells of 168 atoms, with no surface and no hydrogen of their own. A learned potential cooled each from a melt, at 10 K/ps from 1,900 to 700 K, in a swollen box that it then released, which left it less dense, with wider voids. r²SCAN relaxed the cells to zero pressure, though a cube keeps a shear stress of about 1 GPa, and aged them: it put a vacancy (neutral, and +2) or a proton at each O, or a hydride beside each metal atom, relaxed, undid that and relaxed again, and kept any form that was over 0.04 eV lower with no O–O or metal–metal bond. A wider search can still find lower ones. A sputtered or ALD film isn't made so, and its structure may differ.", "known_errors": "An initial-state shift can have the wrong sign beside a defect: in our first 450 or so defects, r²SCAN's hole added 0.4 to 1.0 eV at a hydroxyl, and took 0.3 to 1.0 eV from a metal with trapped electrons, 0.2 ± 0.1 from a hydride's metal and 0.1 ± 0.2 from an O beside a vacancy. Beside a charged defect that was alone, with no free carriers, the shifts would be roughly 0.2 eV higher for each positive charge and lower for each negative one, which can be 100% of them, and that isn't added. The few drawn atoms leave the zero of the shifts with a hole unsure by about 0.04 eV, or 8% of a shift of 0.5 eV. In five defects' cells, a cutoff of 600 eV or four k-points moved r²SCAN's shifts by at most 0.01 eV, or 2% of their mean size. Between gases, such shifts were within about 5% of those of PySCF with all electrons, though each metal had only two or three gases. No larger cell was tried, and no second code has repeated a film.", "lab_check": "Against hydroxyls' measured O 1s shifts in eight crystalline hydroxides and oxyhydroxides, r²SCAN's were 14% (0.16 eV) off on average, mostly too small, which passes our bar of 25%. LAK's and HSE06's were 12% off. In amorphous InGaZnO₄, ZnGa₂O₄ and ZnAl₂O₄, seven separations of O 1s from a metal's line, less the same in that metal's own oxide, were 92% (0.23 eV) off in r²SCAN, which misses that bar, though the sources themselves scatter by 0.1 to 0.3 eV. The shifts of metal–metal bonds in GaSe and InSe had the right sign and were 33% too small, but are too few for a test. No shift at a vacancy or a hydride was checked.", "series": "XPS shifts: pairs of H in oxygen vacancies in amorphous InGaZnO₄ of low density (5.53 g/cm³)", "cell": {"name": "cell 1, site 111", "atoms_with_no_defect": "In24 Ga24 Zn24 O96", "side_Å": 13.11, "film's_density_g/cm³": 5.53}, "charge": "0", "hydrogen_is": "two H on metals", "metals_about_the_vacant_site_in_the_perfect_film": "InGa2", "atoms_within_4_Å_of_the_defect_or_described_below,_by_their_numbers_in_this_cell,_xyz_in_Å": "the vacant site: 0.32 0.13 -0.18; H 167: 0.00 0.00 0.00; H 168: -2.68 -3.41 -1.81; Ga 35: 0.70 -1.37 0.38; Ga 33: -2.37 -2.79 -3.31; Zn 61: -1.65 -3.91 -0.48; In 12: -0.47 0.28 -2.21; O 125: 1.30 -0.78 -2.18; O 122: 0.34 2.12 -1.57; Ga 29: 1.57 2.32 -0.25; O 139: -0.05 -1.68 2.07; O 90: -3.83 -1.70 -3.67; O 121: -0.34 -4.26 -3.10; O 154: 2.53 -1.52 0.43; O 134: -0.02 -2.82 -0.58; O 112: -0.84 -1.68 -3.30; Zn 51: 2.97 -0.53 -1.23; O 94: -2.15 1.61 1.21; O 105: 3.11 1.20 -0.20; O 80: -5.14 -2.10 -0.73; O 148: -1.30 -5.79 -0.60; O 95: -2.47 0.32 -1.73; O 102: -2.64 -3.52 1.23; O 114: 0.83 2.68 1.42; O 159: -2.24 -3.77 -4.87; Ga 36: 0.55 -2.78 -2.37; O 127: 2.03 0.08 2.71; In 23: -0.92 -6.18 -2.62; In 8: -4.41 -0.51 -2.00; Zn 62: -4.27 -2.33 1.02; Zn 54: -2.86 1.87 -0.58; Ga 40: -1.00 3.02 1.47; Ga 41: 1.02 -1.17 3.49; In 16: 3.81 -0.37 1.69", "atoms": [{"line": "O 1s of atom 121", "is": "the most changed O within 4 Å", "neighbours_(and_how_many_O_each_metal_has)": "Ga at 1.87 Å (5 O), In at 2.06 Å (5 O), In at 2.22 Å (5 O)", "from_the_defect_Å": 2.8, "in_the_perfect_film": "Ga at 1.84 Å (4 O), Zn at 1.98 Å (4 O), In at 2.17 Å (5 O), Ga at 2.27 Å (5 O)", "moved_from_there_Å": 1.46, "initial-state_shift_in_r²SCAN_eV": -0.52, "of_which_the_change_from_the_perfect_film_eV": -0.87, "shift_with_the_hole_eV": {"r²SCAN": -0.44, "LAK": -0.46, "HSE06": -0.44}}, {"line": "Ga 2p of atom 35", "is": "the nearest metal to an H on metal", "neighbours": "O at 1.84, 1.88 and 1.88 Å; H at 1.58 Å; nearest metal Zn at 2.91 Å", "from_the_defect_Å": 1.58, "in_the_perfect_film": "O at 1.81, 1.83, 1.85 and 1.86 Å; nearest metal Zn at 2.85 Å", "moved_from_there_Å": 0.19, "initial-state_shift_in_r²SCAN_eV": 0.13, "of_which_the_change_from_the_perfect_film_eV": 0.27, "shift_with_the_hole_eV": {"r²SCAN": -0.03, "LAK": 0.01, "HSE06": -0.04}}, {"line": "Ga 2p of atom 33", "is": "the nearest metal to an H on metal", "neighbours": "O at 1.84, 1.86 and 1.89 Å; H at 1.65 Å; nearest metal Zn at 2.86 Å", "from_the_defect_Å": 1.65, "in_the_perfect_film": "O at 1.80, 1.84, 1.84 and 1.90 Å; nearest metal Zn at 2.83 Å", "moved_from_there_Å": 0.16, "initial-state_shift_in_r²SCAN_eV": 0.17, "of_which_the_change_from_the_perfect_film_eV": 0.09, "shift_with_the_hole_eV": {"r²SCAN": -0.04, "LAK": -0.02, "HSE06": -0.03}}], "other_atoms_within_4_Å": {"columns": "the atom (and its neighbours), its distance from the defect in Å, its initial-state shift in r²SCAN, and the change in that from the perfect film, in eV", "rows": ["Zn 61 (3 O and 1 H, was 4 O) 1.76 0.73 0.44", "In 12 (5 O and 1 H, was 6 O) 2.19 -0.01 0.04", "O 125 (InGaZn2) 2.41 -0.24 -0.51", "O 122 (InGaZn) 2.42 -0.02 0.47", "Ga 29 (4 O) 2.52 0.25 0.32", "O 139 (Ga3) 2.67 0.64 -0.12", "O 90 (InGaZn) 2.78 -0.44 -0.31", "O 154 (InGaZn) 2.82 -0.39 -0.08", "O 134 (Ga2Zn) 2.88 0.27 -0.04", "O 112 (InGa2Zn) 2.93 0.22 -0.17", "Zn 51 (4 O) 2.93 -0.19 -0.11", "O 94 (Ga2Zn) 2.95 0.32 0.14", "O 105 (In2GaZn) 2.98 0.41 0.08", "O 80 (In2Zn) 2.99 -0.19 -0.04", "O 148 (InGaZn) 3.01 -0.07 0.26", "O 95 (In2Zn2) 3.04 -0.36 0.10", "O 102 (GaZn3) 3.05 1.07 -0.10", "O 114 (InGa2) 3.05 0.19 0.12", "O 159 (InGaZn) 3.11 -0.26 -0.21", "Ga 36 (5 O) 3.34 -0.22 -0.64", "O 127 (In2Ga) 3.36 0.03 -0.02", "In 23 (5 O) 3.38 -0.52 -0.26", "In 8 (6 O) 3.38 -0.07 -0.12", "Zn 62 (4 O) 3.43 0.07 0.06", "Zn 54 (4 O) 3.47 -0.23 0.04", "Ga 40 (4 O) 3.50 -0.20 0.10", "Ga 41 (4 O) 3.82 0.26 0.00", "In 16 (6 O) 3.99 -0.03 0.07"]}, "initial-state_shifts_in_r²SCAN_of_the_cell's_95_O": {"mean_change_from_the_perfect_film_of_the_17_within_4_Å_eV": -0.08, "greatest_eV": {"here": 1.07, "at_the_same_sites_in_the_perfect_film": 1.17}, "number_over_+0.8_eV": {"here": 2, "at_the_same_sites_in_the_perfect_film": 2}}, "mean_seconds_for_one_hole_on_16_vCPUs,_with_the_last_two_starting_from_r²SCAN's_orbitals": {"the start in PBEsol": 247, "r²SCAN": 424, "LAK": 589, "HSE06": 2869}, "run_times": ["r²SCAN ground state, with core levels and field gradients, in VASP, 2 runs (168 to 169 atoms): 737 to 1,008 s each on 16 vCPUs (AMD EPYC).", "single points with a core hole in r²SCAN, then LAK, then HSE06, in VASP, 3 runs (169 atoms): 3,293 to 4,669 s each on 16 vCPUs (AMD EPYC, Intel Xeon).", "LAK ground state, with core levels and field gradients, in VASP (169 atoms): 2,423 s on 16 vCPUs (AMD EPYC).", "HSE06 ground state, with core levels and field gradients, in VASP (169 atoms): 2,576 s on 16 vCPUs (Intel Xeon)."]}